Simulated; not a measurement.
{"fragment": "Sc(Me-amd)3", "formula": "ScC12H27N6", "covered_by": "Sc*, 21 in the cell, or 10.3 a nm²", "abbreviations": {"Me-amd": "N,N'-dimethylacetamidinate, C4H9N2"}, "face": "Al₃Sc(111)", "about": "Part of a network of reactions for the thermal atomic layer deposition of Al3Sc on itself. The slab was cut from the crystal at rev-vdW-DF2's lattice (a = 4.094 Å), and is 7.3 Å thick, with its lowest 50% of atoms held and Al and Sc outermost. In rev-vdW-DF2 it had the lowest surface energy of 9 endings of 5 low-index faces that aren't polar, each in its smallest cell, at chemical potentials midway between those of the film's equilibria with its two neighbouring solids. In rev-vdW-DF2's tests of this slab with Cl, CO and an adatom, a finer k-mesh than the energies' moved an energy of adsorption by up to 0.03 eV (2.3%), a wider cell (where the site was the same) by 0.04 eV (2.8%), and more held layers by 0.11 eV (7.6%), where the percentages are of those energies' mean size.", "method": "Plane-wave PAW DFT in our DFT code. rev-vdW-DF2 made the structures and vibrations, from starts that learned potentials proposed, and r²SCAN+rVV10, optB88-vdW and RPBE are single points on those structures. optB88-vdW is close kin to rev-vdW-DF2, so their agreement shows little. RPBE has no dispersion, so it binds large fragments too weakly, to the slab and to each other. A star marks what is adsorbed. Energies are electronic, with no zero-point energy unless they say so. PET-MAD ran with D3 dispersion. The slab is Al84Sc28, with its lowest 56 atoms held, in a cell of 2.03 nm² by 27.5 Å, with a dipole correction. Its k-mesh is 2×2 shifted for structures and 2×2 shifted for energies, which are extrapolated from a Gaussian smearing of 0.2 eV. Each energy had a search for lower electronic states. rev-vdW-DF2's also tested for a magnet, and the other methods have spin only where it found one. But r²SCAN+rVV10, which favours magnets, was tried with spin on this layer in any case. In a bond or a structure the slab's atoms are marked (s) and the layer's (l), and z is from the slab's highest atom under the layer alone. Atoms count as bonded within 1.22 times the sum of their covalent radii plus 0.1 Å, and hollows of different stacking aren't told apart. Wavenumbers are with the slab held still, so by the reduced mass the stretch of a bond to one of its atoms is too low, by up to about half where that atom is much the lighter. The layer is held still too, so the stretch of a heavy atom's bond to one of its light atoms can be several times too low. The layer serves as the surface. Its atoms stay near their places in the lowest arrangement found in which all touch the slab, and none of the slab's moves by over about 1.8 Å. Each energy is taken against that layer alone. Whatever the equation names is added to the whole layer. Whether such a layer would form, or last at a process's temperature, isn't tested here.", "the_layer_alone_in_rev-vdW-DF2": {"copies_by_their_bonds": {"Sc to 3 Al": 14, "Sc to 1 Sc": 7}, "contacts_of_bonding_length_between_copies": {"Sc–Sc": 63}}, "known_errors": ["Against 9 binding energies of H, O and small molecules on Ru, Rh and Ir, derived from measurements, the mean absolute error was 0.33 eV (29% of the mean size) in rev-vdW-DF2, 0.49 (43%) in r²SCAN+rVV10, 0.33 (29%) in optB88-vdW and 0.29 (25%) in RPBE. In rev-vdW-DF2, all of them were too strong. RPBE's error is mostly that of NH₃ and two alkanes, which it binds too weakly or not at all. In rev-vdW-DF2, 7 differences between them of over 0.2 eV (0.61 on average) were 25% off, and 100% had the right sign. So rev-vdW-DF2 missed our pass mark (0.2 eV and 25%, with differences under 50% off and 85% right in sign). Trends between faces are barely tested. No measured case had a halogen, a precursor or a large ligand, or was on Mo or a compound.", "In all 26 whole reactions that were checked against tabulated enthalpies (of metal halides, carbonyls and RuO₄), all four methods put the way from the gaseous precursor to the film too far uphill, by a mean 1.6 to 1.9 eV a molecule (47% to 57% of the mean size). Their spread doesn't show this error, and how it's shared among the steps is unknown.", "That check is of clean faces. Among spectators only two values were checked, water's binding among O on Ru and CO's barrier to burning among O on Rh (with 0.44 of a layer, against the measured 0.5), and the mean absolute error was 0.18 eV (20% of the mean size) in rev-vdW-DF2, 0.33 (37%) in r²SCAN+rVV10, 0.18 (21%) in optB88-vdW and 0.27 (30%) in RPBE. These are too few for a pass.", "A lower arrangement may exist. A fragment that is no step's reactant has seldom had such a start.", "Of 161 random states and tops on covered faces, a search twice as long from another seed found one lower by over 0.1 eV for 29 (18%), by 1.12 eV at most, and only a higher one for 25. It found one for 1 of the 2 that had none.", "In 14 random cases with no spin in the narrower cells, VASP's r²SCAN+rVV10 gave the saddles' heights over their two ends within 0.008 eV of this program's on average (1.0% of their mean size), and 0.04 eV at worst."], "search": "The learned potential PET-MAD relaxed 112 starts, and then 96 changes to the lowest. The starts brought the free molecule down onto the layer, and as that could bond its centre to the surface, 72 more were docked. Another learned potential relaxed the lowest again, with more starts. DFT relaxed 5 of the proposed structures. The given state is from one that was taken from the path of a step.", "reaction": "Sc(Me-amd)3(g) → Sc(Me-amd)3*", "its_energy_eV": {"covered": {"rev-vdW-DF2": -7.06, "r²SCAN+rVV10": -7.13, "optB88-vdW": -7.31, "RPBE": -2.38, "range": "4.93 eV, 83% of their mean size (0.25 eV without RPBE)", "signs": "agree"}, "clean": {"rev-vdW-DF2": -2.61, "r²SCAN+rVV10": -2.73, "optB88-vdW": -2.78, "RPBE": 0.24}}, "rise_from_the_clean_face_eV": {"rev-vdW-DF2": -4.45, "r²SCAN+rVV10": -4.4, "optB88-vdW": -4.53, "RPBE": -2.62, "range": "1.91 eV, 48% of their mean size (0.13 eV without RPBE)", "signs": "agree"}, "in_rev-vdW-DF2": {"bonded": "Sc to 4 Sc; N to 1 Sc (×2); C to 3 Sc (×3); C to 1 Sc (×5); N to 3 Sc (×2); H to 1 Sc (×3); N to 2 Sc (×2)", "bonded_on_the_clean_face": "Sc to 3 Al and 1 Sc; N to 1 Sc (×2); N to 1 Al", "bonds_to_the_slab_Å": {"Sc1–Sc(l)": [2.85, 3.05, 3.16, 3.43], "N6–Sc(l)": [2.27], "C7–Sc(l)": [2.35, 2.41, 2.65], "C8–Sc(l)": [2.77], "N12–Sc(l)": [2.19, 2.25, 2.47], "C13–Sc(l)": [2.58], "H15–Sc(l)": [2.16], "C17–Sc(l)": [2.69], "H20–Sc(l)": [2.22], "N21–Sc(l)": [2.29, 2.3, 2.33], "C22–Sc(l)": [2.3, 2.46, 2.72], "N27–Sc(l)": [2.21, 2.39], "C28–Sc(l)": [2.7], "H31–Sc(l)": [2.21], "N36–Sc(l)": [2.23], "C37–Sc(l)": [2.47, 2.6, 2.71], "C38–Sc(l)": [2.51], "N42–Sc(l)": [2.11, 2.28]}, "own_bonds_Å": {"Sc1–C2": 2.65, "Sc1–H3": 2.26, "Sc1–N6": 2.15, "C2–N6": 1.47, "N6–C7": 1.48, "C7–C8": 1.53, "C7–N12": 1.49, "N12–C13": 1.47, "C17–N21": 1.48, "N21–C22": 1.51, "C22–C23": 1.53, "Sc1–N27": 2.48, "C22–N27": 1.49, "N27–C28": 1.46, "C28–H31": 1.14, "Sc1–C32": 2.72, "Sc1–N36": 2.1, "C32–N36": 1.46, "N36–C37": 1.47, "C37–C38": 1.53, "C37–N42": 1.46, "N42–C43": 1.46}, "bader_charge_e": -5.25, "bader_charges_e": {"Sc1": 1.09, "C2": 0.29, "N6": -1.24, "C7": 0.1, "C8": -0.03, "N12": -1.28, "C13": 0.26, "C17": 0.27, "N21": -1.27, "C22": 0.08, "C23": -0.02, "N27": -1.29, "C28": 0.26, "C32": 0.29, "N36": -1.24, "C37": 0.14, "C38": -0.1, "N42": -1.23, "C43": 0.3}, "work_function_eV": {"the_layer_alone": 3.72, "with_it": 2.62}, "moment_of_the_cell_μB": 0.15, "wavenumbers_cm-1": "78 94 103 107 111 120 122 131 146 151 160 165 171 179 183 188 209 212 224 230 238 242 245 251 256 261 266 274 281 285 288 299 306 308 317 326 337 345 349 366 367 403 469 477 485 487 522 530 618 649 669 694 727 745 753 806 820 940 951 956 963 978 989 990 1012 1020 1033 1045 1047 1053 1055 1056 1065 1068 1073 1077 1099 1105 1110 1129 1131 1150 1155 1160 1306 1330 1350 1357 1363 1365 1372 1377 1384 1389 1392 1396 1403 1408 1413 1420 1421 1426 1434 1446 1455 1463 1475 1477 1491 1506 1519 2483 2623 2680 2700 2703 2706 2753 2795 2835 2843 2846 2886 2888 2900 2904 2905 2905 2911 2914 2923 2925 2936 2959 2962 2968 2986 2988", "structure_Å": "Sc1 0.00 0.00 4.58; C2 -1.14 1.63 6.33; H3 -0.47 0.78 6.64; H4 -0.68 2.53 6.77; H5 -2.09 1.43 6.85; N6 -1.28 1.70 4.87; C7 -2.03 2.86 4.36; C8 -3.21 3.26 5.24; H9 -3.89 4.00 4.74; H10 -3.85 2.39 5.49; H11 -2.91 3.74 6.19; N12 -1.22 4.06 4.01; C13 -0.75 4.88 5.15; H14 -1.57 5.25 5.78; H15 -0.18 5.79 4.82; H16 -0.01 4.36 5.78; C17 5.44 1.53 4.92; H18 5.78 0.63 5.46; H19 4.96 2.21 5.64; H20 6.39 2.07 4.64; N21 4.62 1.22 3.74; C22 3.38 0.38 3.98; C23 3.57 -0.58 5.15; H24 2.67 -1.22 5.23; H25 3.72 -0.09 6.13; H26 4.43 -1.25 4.99; N27 2.13 1.19 4.09; C28 2.16 2.17 5.17; H29 2.55 1.77 6.12; H30 1.16 2.60 5.35; H31 2.81 3.08 4.96; C32 -0.35 -2.46 5.68; H33 -0.02 -3.48 5.38; H34 0.61 -1.90 5.85; H35 -0.85 -2.52 6.67; N36 -1.15 -1.76 4.68; C37 -2.50 -2.24 4.37; C38 -2.97 -3.39 5.27; H39 -3.11 -3.12 6.33; H40 -2.26 -4.24 5.29; H41 -3.98 -3.76 4.95; N42 -3.44 -1.12 4.29; C43 -4.01 -0.68 5.56; H44 -3.24 -0.53 6.34; H45 -4.55 0.28 5.41; H46 -4.77 -1.38 5.96; Sc(l) -0.87 -2.23 2.52; Sc(l) -0.10 2.76 2.54; Sc(l) -2.66 0.78 3.31; Sc(l) 1.65 0.07 2.25; Sc(l) -3.16 3.78 2.52; Sc(l) -0.77 5.79 2.74; Sc(l) 6.39 1.87 2.43; Sc(l) 3.28 2.84 2.81; Sc(l) 4.59 -0.59 2.28; Sc(l) -4.20 -1.83 2.45; Sc(l) -2.94 -4.57 3.06"}, "doubts": ["Some of these results are doubtful; see the notes after them."], "notes_on_the_results": {"doubts": ["Sc(Me-amd)3* moves an atom of the slab or the layer by 0.76 Å, so it doesn't simply lie on the face as that was cut.", "The layer alone has a moment in r²SCAN+rVV10 that differs from rev-vdW-DF2's by over 2 μB, so that energy may include the slab's own magnetism."]}, "run_times": ["a search for a fragment's layers with the learned potential PET-MAD (147 atoms): 5,693 s on 16 vCPUs (Intel Xeon).", "anneals by molecular dynamics, and relaxations with a learned potential, and not DFT (133 atoms): 142 s on one shared H100.", "relaxations with a learned potential, and not DFT, 2 runs (133 to 179 atoms): 1 to 82 s each on one shared H100.", "rev-vdW-DF2 relaxation of a slab in our DFT code, 10 runs (133 to 179 atoms): 259 to 4,329 s each on 16 vCPUs (AMD EPYC, Intel Xeon).", "rev-vdW-DF2 single point on a slab in our DFT code, with a search for lower electronic states, 4 runs (133 to 179 atoms): 81 to 2,262 s each on 16 vCPUs (Intel Xeon).", "a search for a fragment's poses with the learned potential PET-MAD (179 atoms): 5,232 s on 16 vCPUs (AMD EPYC).", "r²SCAN+rVV10 single point on a slab in our DFT code, with a search for lower electronic states, 3 runs (133 to 179 atoms): 381 to 7,927 s each on 16 vCPUs (AMD EPYC, Intel Xeon).", "optB88-vdW single point on a slab in our DFT code, with a search for lower electronic states, 2 runs (133 to 179 atoms): 54 to 1,849 s each on 16 vCPUs (AMD EPYC, Intel Xeon).", "RPBE single point on a slab in our DFT code, with a search for lower electronic states, 2 runs (133 to 179 atoms): 66 to 610 s each on 16 vCPUs (AMD EPYC, Intel Xeon).", "rev-vdW-DF2 force constants of an adsorbate by finite differences in our DFT code, 8 runs (179 atoms): 1,854 to 6,877 s each on 16 vCPUs (AMD EPYC, Intel Xeon)."]}